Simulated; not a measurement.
{"formula": "ZnGa6Al12", "space_group": "R-3", "property": "optical response and colour of a metal", "method": {"name": "r²SCAN", "program": "dft", "known_error": "In our tests on 21 metals, its reflectance near 633 nm missed the measured one by 4 percentage points in the median, but by 19 to 28 in copper, TiN and AuAl₂, and in an earlier test by 38 in VN."}, "notes": ["The spectrum is that of independent particles, without local fields or spin–orbit coupling. The free electrons' damping isn't calculated, but taken as 0.1 eV. The transitions between bands are smeared by 0.1 eV, and their lifetimes, which would smooth peaks and dips, are left out.", "A reflectance is a flat surface's at normal incidence, and the colour is that of its mirror reflection in daylight. They and ε are means over polarisations. The film is free-standing and has that mean ε, and the sunlight is AM1.5G. The sphere is far smaller than the wavelength, and a value for a range is a mean over photon energy.", "The lowest plasmon is taken as the first energy at which ε₁ rises through zero with an ε₂ under 2, or under 5 if that zero is sharp. The strongest peak of energy loss can lie far higher. Over 8 eV ε₁ often grazes zero, so the plasmon can be many eV wide, and another zero could have counted. Its energy hasn't been tested against measurement."], "structure": {"cell": {"a": 13.511, "c": 6.252}, "sites": [["Zn", "3a", 0, 0, 0], ["Ga", "18f", 0.0249, 0.4125, 0.0688], ["Al", "18f", 0.0414, 0.8988, 0.3298], ["Al", "18f", 0.0724, 0.8404, 0.9158]], "relaxed_in": "r²SCAN", "starting_structure": "a calculated one from the Alexandria database"}, "values": {"unscreened_plasma_energy_of_free_electrons_eV": 6.65, "least_unscreened_plasma_energy_over_polarisations_eV": 6.4, "polarisation_of_plasmon_and_onset": "none, as they are those of the mean ε", "lowest_plasmon_eV": 14.71, "interband_onset_eV": null, "reflectance_percent": {"450 nm": 88, "550 nm": 88, "633 nm": 87, "650 nm": 87}, "permittivity_at_633_nm": {"ε1": -50, "ε2": 31}, "interband_ε2": {"0.5 eV": 292, "0.75 eV": 173, "1 eV": 120, "1.25 eV": 80, "1.5 eV": 56, "2 eV": 29, "3 eV": 8.6, "5 eV": 1.7}, "plasmonic_quality_−ε1/ε2_at_633_nm": 1.6, "colour_CIELAB": {"L*": 95, "a*": 0, "b*": 0, "C*": 0}, "sunlight_absorbed_by_an_opaque_piece_percent": 12, "daylight_through_a_10_nm_film_percent": 8, "width_of_hyperbolic_range_eV": 0.0, "absorption_of_a_small_sphere_in_water_um2_per_um3": {"400 to 700 nm": 3.4, "700 to 1350 nm": 1.0}, "mean_interband_ε2_from_800_to_2500_nm": 131}, "ground_state": {"method": "r²SCAN", "program": "dft", "energy_above_hull_meV_per_atom": 116, "magnetic_order": "none"}, "notes_on_the_results": {"notes": ["The free electrons' plasma energy is 6.65 eV (6.8 across c and 6.4 along c). With the transitions between bands, the lowest plasmon lies at 14.71 eV, where the mean ε₁ rises through zero and ε₂, with the free electrons' part, is 0.10.", "The mean ε₂ of the transitions between bands is already over 1 at 0.3 eV, the lowest energy that is looked at, so no onset is given. A clear window, in which it stays under 1 just above the plasmon, is looked for only where the plasmon lies under 5 eV.", "The absorption of a small sphere of it in water has no strong, clear peak between 0.5 and 5 eV, but rises to 32 μm² per μm³ by 5 eV. The sphere's plasmon needs ε₁ near −3.5 and a small ε₂."]}, "run_times": {"this_property": ["r²SCAN single point with independent-particle optics (19 atoms, 200 k-points, 100-point k-mesh for the optics, 163 bands, k·p interpolation between the k-points): 47 s on 16 vCPUs (Intel Xeon)."]}}